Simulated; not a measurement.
{"formula": "Li2SrTa2O7", "space_group": "Cmcm", "property": "phonon spectrum", "method": {"name": "harmonic phonons by finite displacements in r²SCAN", "program": "The DFT code for the forces and phonopy 4.13 for the interpolation, with our own scripts for the force constants and sums", "known_error": "In our tests of r²SCAN on insulators without moments, the highest optical frequency at Γ, without any longitudinal shift, was typically 1.3% from the measured one (91 crystals) and the entropy at 298 K 1.2% (62), with nine in ten within about 6 and 4%, but one soft polar mode was 30% too low."}, "notes": ["The force constants are from frozen waves at 6 distinct wavevectors, on a superlattice that is at least 11 Å across.", "The LO–TO splitting is from Born charges and ε∞ found by perturbation theory with r²SCAN.", "The sums over the modes are given whether or not the crystal survives to each temperature, and leave out anharmonicity and thermal expansion.", "An instability between the calculated wavevectors could be missed, as could a weak one to a uniform strain.", "The Debye temperature is that of a Debye spectrum with the same mean frequency, and can lie far from the usual one, which rests on the sound waves.", "The dispersion's lines are in the reciprocal axes of the conventional cell, and run from Γ up to the wave that doubles the primitive cell. A point with * is interpolated, which is least sure for the lowest branches, and can make a real mode imaginary. At ζ = 0 the longitudinal modes have their shift for that direction.", "Wavevectors q are in the reciprocal axes of the conventional cell.", "The values leave out spin–orbit coupling.", "The remaining notes are on the crystal's structure and ground state.", "The gap in r²SCAN is typically 20 to 30% too narrow, by our tests."], "structure": {"cell": {"a": 18.1, "b": 5.586, "c": 5.576}, "sites": [["Li", "8e", 0.24, 0, 0], ["Sr", "4c", 0, 0.2449, 0.25], ["Ta", "8g", 0.1155, 0.7463, 0.25], ["O", "4c", 0, 0.7911, 0.25], ["O", "8e", 0.115, 0, 0], ["O", "8e", 0.4044, 0, 0], ["O", "8g", 0.2182, 0.7202, 0.25]], "relaxed_in": "r²SCAN", "starting_structure": "a calculated one from the Materials Project"}, "values": {"has_imaginary_modes": false, "highest_frequency_cm-1": 923, "optical_frequencies_at_gamma_cm-1": [70, 72, 79, 95, 111, 118, 119, 125, 133, 135, 137, 137, 142, 143, 154, 156, 158, 182, 210, 215, 218, 219, 227, 231, 231, 236, 240, 244, 255, 257, 276, 279, 288, 291, 300, 313, 322, 327, 331, 358, 364, 378, 388, 392, 396, 400, 425, 429, 437, 438, 446, 450, 452, 456, 471, 495, 557, 571, 582, 583, 596, 623, 630, 717, 720, 793, 798, 921, 923], "frequencies_at_zone_boundary_cm-1": {"q = (1, 0, 0)": [38, 43, 56, 66, 68, 68, 84, 97, 116, 122, 125, 131, 136, 138, 142, 146, 168, 174, 177, 179, 184, 186, 202, 204, 220, 225, 228, 229, 236, 239, 249, 256, 267, 284, 285, 288, 297, 304, 323, 325, 340, 360, 371, 373, 384, 389, 391, 400, 402, 430, 431, 435, 435, 442, 455, 457, 459, 473, 494, 569, 581, 585, 597, 622, 630, 702, 717, 720, 798, 848, 921, 923], "q = (1/2, 1/2, 1/2)": [73, 73, 75, 75, 85, 85, 98, 98, 113, 113, 114, 114, 143, 143, 187, 187, 194, 194, 207, 207, 227, 227, 239, 239, 250, 250, 273, 273, 277, 277, 290, 290, 301, 301, 310, 310, 316, 316, 328, 328, 341, 341, 354, 354, 363, 363, 375, 375, 394, 394, 400, 400, 443, 443, 448, 448, 480, 480, 524, 524, 554, 554, 571, 571, 721, 721, 722, 722, 875, 875, 876, 876], "q = (1/2, 1/2, 0)": [77, 86, 96, 98, 100, 113, 115, 119, 125, 134, 138, 149, 156, 161, 167, 174, 178, 185, 185, 191, 200, 201, 215, 217, 217, 232, 234, 240, 249, 263, 263, 264, 277, 279, 284, 297, 312, 324, 326, 349, 354, 355, 358, 358, 358, 364, 387, 398, 407, 409, 415, 415, 416, 419, 463, 473, 479, 484, 518, 530, 599, 606, 612, 613, 686, 687, 753, 754, 866, 877, 878, 886], "q = (1, 0, 1/2)": [88, 88, 96, 96, 113, 113, 114, 114, 135, 135, 143, 143, 169, 169, 178, 178, 186, 186, 192, 192, 213, 213, 216, 216, 221, 221, 232, 232, 245, 245, 268, 268, 285, 285, 287, 287, 325, 325, 340, 340, 341, 341, 356, 356, 363, 363, 378, 378, 411, 411, 422, 422, 442, 442, 457, 457, 466, 466, 526, 526, 607, 607, 619, 619, 685, 685, 753, 753, 871, 871, 880, 880], "q = (0, 0, 1/2)": [92, 92, 95, 95, 106, 106, 108, 108, 137, 137, 154, 154, 159, 159, 172, 172, 178, 178, 200, 200, 215, 215, 219, 219, 227, 227, 234, 234, 253, 253, 261, 261, 287, 287, 307, 307, 308, 308, 330, 330, 342, 342, 350, 350, 367, 367, 398, 398, 407, 407, 409, 409, 442, 442, 455, 455, 470, 470, 520, 520, 608, 608, 618, 618, 684, 684, 754, 754, 871, 871, 880, 880]}, "dispersion_cm-1": {"(ζ, 0, 0)": {"ζ = 0": [0, 0, 0, 70, 72, 79, 95, 111, 118, 119, 125, 133, 135, 137, 137, 142, 143, 153, 156, 158, 182, 210, 215, 218, 227, 229, 231, 231, 240, 244, 255, 257, 276, 279, 288, 291, 292, 313, 322, 327, 331, 358, 364, 378, 378, 388, 392, 396, 399, 426, 429, 438, 446, 450, 452, 456, 456, 471, 495, 571, 582, 583, 596, 623, 630, 705, 717, 720, 798, 848, 921, 923], "ζ = 1/2*": [28, 30, 38, 68, 70, 82, 88, 96, 117, 125, 125, 132, 135, 137, 137, 142, 151, 160, 161, 182, 183, 203, 208, 210, 219, 228, 230, 235, 240, 244, 244, 266, 268, 272, 284, 290, 303, 314, 315, 326, 337, 364, 368, 370, 376, 381, 399, 400, 413, 415, 430, 435, 441, 448, 454, 458, 459, 471, 495, 570, 581, 584, 596, 623, 630, 703, 717, 720, 798, 848, 921, 923], "ζ = 1": [38, 43, 56, 66, 68, 68, 84, 97, 116, 122, 125, 131, 136, 138, 142, 146, 168, 174, 177, 179, 184, 186, 202, 204, 220, 225, 228, 229, 236, 239, 249, 256, 267, 284, 285, 288, 297, 304, 323, 325, 340, 360, 371, 373, 384, 389, 391, 400, 402, 430, 431, 435, 435, 442, 455, 457, 459, 473, 494, 569, 581, 585, 597, 622, 630, 702, 717, 720, 798, 848, 921, 923]}, "(0, ζ, 0)": {"ζ = 0": [0, 0, 0, 70, 72, 79, 95, 111, 118, 119, 125, 135, 137, 137, 141, 142, 143, 156, 158, 182, 208, 210, 215, 218, 219, 227, 231, 235, 240, 244, 255, 257, 262, 276, 279, 288, 300, 313, 322, 327, 329, 358, 364, 378, 388, 392, 396, 399, 425, 426, 429, 437, 438, 450, 452, 452, 456, 487, 495, 557, 571, 582, 583, 623, 630, 717, 719, 793, 798, 829, 921, 923], "ζ = 1/2*": [77, 85, 94, 98, 102, 110, 119, 121, 123, 132, 138, 151, 155, 161, 167, 175, 178, 184, 185, 193, 200, 202, 213, 217, 220, 232, 234, 240, 249, 253, 269, 270, 272, 277, 285, 298, 311, 324, 338, 339, 348, 354, 355, 361, 362, 365, 386, 405, 407, 408, 409, 413, 417, 422, 463, 473, 478, 485, 518, 530, 599, 606, 612, 613, 686, 687, 751, 755, 866, 877, 878, 886], "ζ = 1": [38, 43, 56, 66, 68, 68, 84, 97, 116, 122, 125, 131, 136, 138, 142, 146, 168, 174, 177, 179, 184, 186, 202, 204, 220, 225, 228, 229, 236, 239, 249, 256, 267, 284, 285, 288, 297, 304, 323, 325, 340, 360, 371, 373, 384, 389, 391, 400, 402, 430, 431, 435, 435, 442, 455, 457, 459, 473, 494, 569, 581, 585, 597, 622, 630, 702, 717, 720, 798, 848, 921, 923]}, "(0, 0, ζ)": {"ζ = 0": [0, 0, 0, 70, 72, 89, 95, 111, 118, 119, 125, 133, 137, 137, 140, 143, 153, 156, 158, 182, 196, 210, 215, 219, 222, 231, 231, 235, 240, 244, 255, 257, 268, 276, 288, 291, 300, 313, 322, 327, 331, 347, 358, 364, 388, 392, 396, 399, 425, 429, 437, 438, 446, 450, 450, 452, 456, 471, 495, 557, 571, 582, 596, 623, 629, 717, 720, 793, 798, 825, 921, 923], "ζ = 1/4*": [49, 63, 90, 97, 101, 104, 108, 112, 120, 121, 134, 137, 137, 145, 149, 163, 165, 168, 181, 200, 210, 220, 221, 223, 224, 229, 234, 236, 248, 249, 261, 267, 278, 287, 289, 291, 292, 302, 317, 335, 336, 351, 351, 364, 372, 374, 392, 399, 419, 422, 424, 431, 437, 449, 454, 455, 458, 474, 502, 538, 591, 603, 618, 628, 629, 709, 730, 781, 814, 846, 910, 913], "ζ = 1/2": [92, 92, 95, 95, 106, 106, 108, 108, 137, 137, 154, 154, 159, 159, 172, 172, 178, 178, 200, 200, 215, 215, 219, 219, 227, 227, 234, 234, 253, 253, 261, 261, 287, 287, 307, 307, 308, 308, 330, 330, 342, 342, 350, 350, 367, 367, 398, 398, 407, 407, 409, 409, 442, 442, 455, 455, 470, 470, 520, 520, 608, 608, 618, 618, 684, 684, 754, 754, 871, 871, 880, 880]}}, "density_of_states": {"bin_width_cm-1": 50, "percent_of_modes": [0, 6, 12, 9, 11, 11, 9, 9, 8, 6, 2, 3, 3, 1, 3, 1, 1, 3, 1]}, "mean_frequency_cm-1": 348, "mean_frequency_by_element_cm-1": {"Li": 341, "Sr": 137, "Ta": 182, "O": 427}, "debye_temperature_of_the_mean_frequency_K": 667, "widest_gap_cm-1": 7, "branch_groups": [{"branches": 58, "range_cm-1": [0, 487], "kinetic_energy_percent": {"O": 49, "Li": 20, "Ta": 20, "Sr": 10}}, {"branches": 14, "range_cm-1": [494, 923], "kinetic_energy_percent": {"O": 95}}], "zero_point_energy_meV_per_atom": 64.6, "vibrational_free_energy_meV_per_atom": {"50 K": 64, "100 K": 63, "200 K": 54, "298 K": 36, "600 K": -52, "1000 K": -226}, "vibrational_entropy_J_per_K_mol_atoms": {"50 K": 1.2, "100 K": 4.9, "200 K": 13.2, "298 K": 20.2, "600 K": 35.3, "1000 K": 47.4}, "isochoric_heat_capacity_J_per_K_mol_atoms": {"50 K": 2.9, "100 K": 8.2, "200 K": 15.7, "298 K": 19.4, "600 K": 23.2, "1000 K": 24.3}, "isochoric_specific_heat_at_298_K_J_per_g_K": 0.404, "mean_on_site_force_constant_N_per_m": {"Li": 52, "Sr": 114, "Ta": 528, "O": 217}, "rms_displacement_along_one_axis_at_298_K_Å": {"Li": 0.121, "Sr": 0.081, "Ta": 0.057, "O": 0.087}, "rms_displacement_along_one_axis_at_0_K_Å": {"Li": 0.089, "Sr": 0.04, "Ta": 0.027, "O": 0.058}, "rms_displacement_by_axis_at_298_K_Å": {"Li": {"a": 0.132, "b": 0.118, "c": 0.112}, "Sr": {"a": 0.086, "b": 0.076, "c": 0.081}, "Ta": {"a": 0.062, "b": 0.054, "c": 0.054}, "O": {"a": 0.091, "b": 0.084, "c": 0.086}}}, "ground_state": {"method": "r²SCAN", "program": "dft", "energy_above_hull_meV_per_atom": 0, "magnetic_order": "none"}, "notes_on_the_results": {"notes": ["The optical frequencies at Γ are without the shift of the longitudinal modes, which takes none above the highest.", "The zone's boundary is listed only where a wave doubles the cell. The softest mode there has 69% of its kinetic energy on Ta and 23% on Sr, and moves the atoms mostly along c. Sr moves furthest."]}, "run_times": {"this_property": ["r²SCAN single point (24 atoms, 96 k-points): 26 s on 4 vCPUs (AMD EPYC).", "r²SCAN single point, 95 runs: from 12 s (24 atoms, 96 k-points) to 50 s (48 atoms, 48 k-points) on 16 vCPUs (AMD EPYC), summing to 46 min.", "r²SCAN DFPT permittivity and Born charges with their ground state (24 atoms, 75 k-points, further k-points of its own for the field's response): 20 s on 16 vCPUs (AMD EPYC).", "phonopy, phonon spectrum and thermal properties from given force constants (24 atoms): 7 s on 4 vCPUs (AMD EPYC).", "phonopy, phonon density of states from given force constants (24 atoms): 4 s on 4 vCPUs (AMD EPYC).", "phonopy, phonon dispersion from given force constants (24 atoms): 2 s on 4 vCPUs (AMD EPYC).", "Together these used 12 vCPU-hours."]}}